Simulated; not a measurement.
{"film": "amorphous In–Zn oxide (In:Zn = 1:1)", "defect": "one H in an oxygen vacancy", "method": "Plane-wave PAW DFT in VASP 6.6.1, with the potentials In_d, Ga_d_GW, Zn, O and H, at 450 eV, in a periodic amorphous cell of about 72 metal atoms, made self-consistent at the one k-point (¼, ¼, ¼). Each run begins with a rough one in PBEsol, which in a charged cell gives a BRMIX warning, as it starts from neutral atoms. Every run is a single point at a structure that r²SCAN relaxed in our DFT code, in a cell that a learned potential had quenched. A defect's structure is a minimum from a search about one site. It needn't be the lowest there, nor its charge the stable one. The cell has one defect for about 100 O, and a uniform background cancels any charge. Its O are matched to the perfect film's by the least movement, which also names any vacant site, and a distance from the defect is from the nearest of that site and its H. r²SCAN and LAK are meta-GGAs, and HSE06 is a screened hybrid. A quadrupole coupling, as NMR sees it, is C_Q = eQV_zz/h, where V_zz is the largest principal value in size of the electric field gradient at the nucleus, with the atoms at rest and no spin. η is that tensor's asymmetry, from 0 to 1, and near 1 the sign of C_Q means little. Q is 2.85783 for ²H, −25.58 for ¹⁷O, 772 for ¹¹⁵In, 107 for ⁷¹Ga and 122 for ⁶⁷Zn, in mb (Pyykkö, Mol. Phys. 116, 1328, 2018), the last good to 8%. The cores are frozen, so their polarisation is left out. The atoms described are any H, any hydroxyl's O, the nearest metal to any H on metal and, where electrons are trapped, the nearby metal or pair of metals whose spheres gain most s electrons in r²SCAN. Beside an H, those must also match the metals that hold the electrons in our DFT code. If that leaves no O or no metal, the most changed one is added, which is that within 4 Å whose 1s level the defect moves most, up or down. In, Ga and Zn count as bonded to O within 2.65, 2.35 and 2.5 Å, and to H within 2.45, 2.2 and 2.25, and H to O within 1.3.", "film's_making": "The film is modelled by 7 cubic, periodic and stoichiometric cells of 162 atoms, with no surface and no hydrogen of their own. A learned potential cooled each from a melt, at 10 K/ps from 1,900 to 700 K, at no pressure. 5 more of this film's cells were dropped for beginning to crystallise. r²SCAN relaxed the cells to zero pressure, though a cube keeps a shear stress of about 1 GPa, and aged them: it put a vacancy (neutral, and +2) or a proton at each O, or a hydride beside each metal atom, relaxed, undid that and relaxed again, and kept any form that was over 0.04 eV lower with no O–O or metal–metal bond. A wider search can still find lower ones. A sputtered or ALD film isn't made so, and its structure may differ.", "known_errors": "Against PySCF's r²SCAN with all electrons in 11 small molecules, the gradients at In, Ga and Zn were on average 10 to 12% too small with the usual potentials, and 2 to 4% with semicore ones, which free the next s and p shells. With either they were about 4% too small at O, and 3% too large at H. In four cells of amorphous InGaZnO₄, semicore potentials raised In's by 10%, Ga's by 9% and Zn's by 4%. No value here is corrected for that. In five defects' cells with the usual potentials, a cutoff of 600 eV or four k-points moved an element's in r²SCAN by under 1% on average. No larger cell was tried, and no second code has repeated a film.", "lab_check": "Against seven measured couplings of Zn, Ga and O in crystalline oxides and hydroxides, r²SCAN's median miss was 20%, which misses our bar of 15%, LAK's 20% and HSE06's 18%. r²SCAN's were 20 to 26% too small at three Ga, 43% at the one Zn, and up to 17% too large at three O. With semicore potentials, which we tried afterwards, its median miss was 18%. We found none at In or H, or in a film.", "series": "Quadrupole couplings: single H atoms in oxygen vacancies in amorphous In–Zn oxide (In:Zn = 1:1)", "cell": {"name": "cell 7, site 131, from a later search", "atoms_with_no_defect": "In36 Zn36 O90", "side_Å": 12.81, "film's_density_g/cm³": 6.32}, "charge": "−1", "hydrogen_is": "H on metal", "metals_about_the_vacant_site_in_the_perfect_film": "In3Zn", "atoms_within_4_Å_of_the_defect_or_described_below,_by_their_numbers_in_this_cell,_xyz_in_Å": "the vacant site: 1.10 -1.18 1.25; H 161: 0.00 0.00 0.00; Zn 40: 0.26 0.02 1.65; In 28: -0.34 -1.83 -0.40; In 5: 1.91 -1.38 3.04; O 145: -2.34 -0.87 -0.19; O 100: 1.63 -1.12 -1.59; O 109: 3.68 -0.92 1.59; Zn 48: -0.18 2.61 0.01; O 153: 0.63 1.97 1.72; In 24: 3.31 -0.60 -0.43; In 29: 0.64 0.49 -2.75; O 114: 1.12 -3.66 -0.26; O 121: -1.47 -0.33 2.54; O 72: 0.75 2.32 -1.67; In 25: 0.55 -4.05 1.78; O 126: 2.41 -3.50 2.59; O 125: -1.54 0.45 -2.58; O 113: -1.34 -3.37 0.94; O 134: 2.97 1.43 -0.13; Zn 57: 3.99 -2.84 1.50; In 30: -3.13 0.57 1.44; O 117: -0.55 -3.32 3.53; O 157: 0.74 -0.36 4.69; Zn 63: -2.53 -1.25 -2.19; O 75: -1.19 -2.71 -2.08; O 135: 4.00 -2.76 -0.48; O 151: -2.06 3.12 -0.75; In 3: 2.79 2.24 1.70; In 10: -2.27 -2.37 2.66; O 81: -2.18 2.51 1.97; O 78: 3.64 -1.40 4.25; O 86: 3.18 1.34 3.46", "about_this_form": ["A wider search in r²SCAN has since found a lower form at this site and charge.", "In r²SCAN this form's highest filled level lies over the conduction edge or within 0.3 eV of it, so in a larger cell the band may take its electrons.", "Its H is bonded as at charge +1, and metals nearby trap the two further electrons. Except in Ga-rich films with no In, such forms nearly always lie over their site's form at +1 in HSE06, even with the Fermi level at the conduction edge."], "nuclei": [{"nucleus": "²H of atom 161", "is": "an H on metal", "neighbours_(and_how_many_O_each_metal_has)": "Zn at 1.67 Å (2 O), In at 1.91 Å (5 O); nearest O at 2.51 and 2.54 Å", "C_Q_MHz": {"r²SCAN": 0.041, "LAK": 0.043, "HSE06": 0.043}, "η": {"r²SCAN": 0.97, "LAK": 0.98, "HSE06": 0.99}}, {"nucleus": "¹⁷O of atom 145", "is": "the most changed O within 4 Å", "neighbours_(and_how_many_O_each_metal_has)": "Zn at 2.02 Å (5 O), Zn at 2.05 Å (5 O), In at 2.23 Å (5 O), In at 2.31 Å (6 O)", "from_the_defect_Å": 2.51, "in_the_perfect_film": "Zn at 2.00 Å (4 O), Zn at 2.04 Å (4 O), In at 2.24 Å (6 O), In at 2.45 Å (6 O)", "moved_from_there_Å": 1.05, "in_the_perfect_film_in_r²SCAN": {"C_Q_MHz": 5.25, "η": 0.24}, "C_Q_MHz": {"r²SCAN": 3.56, "LAK": 3.34, "HSE06": 3.75}, "η": {"r²SCAN": 0.46, "LAK": 0.46, "HSE06": 0.48}}, {"nucleus": "⁶⁷Zn of atom 40", "is": "a metal with a share of the trapped electrons", "neighbours": "O at 1.98 and 1.98 Å; H at 1.67 Å; nearest metal In at 2.57 Å", "from_the_defect_Å": 1.53, "in_the_perfect_film": "O at 1.93, 1.93, 1.95 and 2.00 Å; nearest metal Zn at 2.86 Å", "moved_from_there_Å": 0.55, "s_electrons_gained_in_r²SCAN": 0.08, "in_the_perfect_film_in_r²SCAN": {"C_Q_MHz": 16.9, "η": 0.45}, "C_Q_MHz": {"r²SCAN": -8.6, "LAK": -9.4, "HSE06": -9.5}, "η": {"r²SCAN": 0.47, "LAK": 0.51, "HSE06": 0.37}}, {"nucleus": "¹¹⁵In of atom 5", "is": "a metal with a share of the trapped electrons", "neighbours": "O at 2.11, 2.22, 2.27 and 2.34 Å; nearest metal Zn at 2.57 Å", "from_the_defect_Å": 1.97, "in_the_perfect_film": "O at 2.09, 2.11, 2.15, 2.19, 2.29 and 2.48 Å; nearest metal Zn at 2.98 Å", "moved_from_there_Å": 0.2, "s_electrons_gained_in_r²SCAN": 0.18, "in_the_perfect_film_in_r²SCAN": {"C_Q_MHz": 253, "η": 0.64}, "C_Q_MHz": {"r²SCAN": -403, "LAK": -416, "HSE06": -427}, "η": {"r²SCAN": 0.63, "LAK": 0.6, "HSE06": 0.62}}], "other_atoms_within_4_Å": {"columns": "the atom (and its neighbours), its distance from the defect in Å, C_Q in MHz in the perfect film in r²SCAN, the same here in r²SCAN, LAK and HSE06, and η here in r²SCAN", "rows": ["In 28 (5 O and 1 H, was 6 O) 1.90 -175 -221 -221 -232 0.50", "O 100 (In4) 2.54 1.52 -2.18 -2.05 -2.28 0.93", "O 109 (In3Zn) 2.62 2.24 -2.32 -2.15 -2.57 0.80", "Zn 48 (4 O) 2.62 11.4 -12.3 -12.6 -12.6 0.92", "O 153 (InZn3) 2.69 -1.96 -0.96 -0.93 -0.92 0.33", "In 24 (5 O, was 6 O) 2.83 281 179 178 187 0.38", "In 29 (6 O) 2.86 -151 -166 -165 -174 0.76", "O 114 (In2Zn2) 2.90 3.05 -3.18 -3.04 -3.28 0.91", "O 121 (In3Zn) 2.95 -1.61 -1.03 -1.01 -1.08 0.17", "O 72 (In2Zn2) 2.96 1.35 1.47 1.37 1.53 0.32", "In 25 (5 O) 2.96 -77 -83 -82 -87 0.34", "O 126 (In2Zn2) 2.98 1.70 2.17 1.97 2.22 0.23", "O 125 (In2Zn2) 3.04 -2.82 2.80 2.65 2.95 0.83", "O 113 (In4) 3.29 -3.13 -3.52 -3.36 -3.65 0.59", "O 134 (In3) 3.30 5.79 5.79 5.39 6.05 0.45", "Zn 57 (4 O) 3.33 -16.1 -16.9 -17.2 -17.6 0.87", "In 30 (6 O) 3.49 152 136 135 145 0.60", "O 117 (In3) 3.54 4.61 4.55 4.21 4.84 0.32", "O 157 (In3Zn) 3.56 -2.83 -1.46 1.37 1.60 0.97", "Zn 63 (5 O, was 4 O) 3.57 18.5 -7.7 -7.8 -7.9 0.80", "O 75 (In2Zn2) 3.62 4.79 4.31 4.00 4.55 0.29", "O 135 (In2Zn2) 3.72 1.62 -1.60 -1.46 -1.76 0.92", "O 151 (In2Zn2) 3.82 -3.46 -3.47 -3.28 -3.74 0.48", "In 3 (4 O) 3.84 289 318 313 336 0.48", "In 10 (6 O) 3.84 228 242 239 256 0.58", "O 81 (InZn3) 3.87 -2.66 -2.51 -2.45 -2.62 0.61", "O 78 (In2Zn2) 3.93 2.60 2.70 2.55 2.85 0.63", "O 86 (In2Zn, was In3Zn) 3.95 2.83 4.83 4.45 5.08 0.54"]}, "run_times": ["r²SCAN ground state, with core levels and field gradients, in VASP, 2 runs (162 atoms): 641 to 746 s each on 16 vCPUs (AMD EPYC).", "LAK ground state, with core levels and field gradients, in VASP (162 atoms): 743 s on 16 vCPUs (AMD EPYC).", "HSE06 ground state, with core levels and field gradients, in VASP (162 atoms): 2,602 s on 16 vCPUs (AMD EPYC)."]}